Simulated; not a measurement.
{"formula": "Sr3Ag2I8", "space_group": "C2/m", "property": "electric field gradients and quadrupole couplings", "method": {"name": "r²SCAN+rVV10", "program": "dft", "known_error": "In our tests on 74 crystals, 83 quadrupole couplings of various elements lay typically 10% from the measured ones, and within 25% four times in five, though small ones can be far off."}, "notes": ["The gradients are for atoms at rest. Vzz is the tensor's principal value of largest size. A coupling is the size of eQVzz/h, for the isotope's tabulated quadrupole moment Q (Stone, IAEA, INDC(NDS)-0833, 2021). A site's number counts its element's sites in the structure's order.", "Spin–orbit coupling is left out, which can move the gradients at and beside I. In our tests it moved some heavy elements' by next to nothing, and Bi's in Bi₂Se₃ by over half.", "The remaining notes are on the crystal's structure and ground state.", "r²SCAN+rVV10 puts Cu's and Ag's filled d levels too high, so such a compound's gap is typically 1 to 2 eV too narrow, and can close.", "With spin–orbit coupling a gap in r²SCAN+rVV10 is usually too narrow, so it needn't be nearer the real one than the gap without."], "caution": "Some of these results are doubtful; see the notes after them.", "structure": {"cell": {"a": 15.023, "b": 9.441, "c": 8.158, "beta": 111.17}, "sites": [["Ag", "4i", 0.3943, 0, 0.9271], ["Sr", "2a", 0, 0, 0], ["Sr", "4h", 0, 0.2534, 0.5], ["I", "4i", 0.1301, 0, 0.7511], ["I", "4i", 0.3681, 0, 0.2479], ["I", "8j", 0.1313, 0.246, 0.2566]], "relaxed_in": "r²SCAN+rVV10", "starting_structure": "a calculated one from the Alexandria database"}, "values": {"sites": {"Ag": {"Vzz_1e21_V_per_m2": 12.4, "asymmetry": 0.03}, "Sr1": {"Vzz_1e21_V_per_m2": 0.86, "asymmetry": 0.84, "isotope": "87Sr", "quadrupole_coupling_size_MHz": 6.34, "highest_NQR_line_MHz": 0.994}, "Sr2": {"Vzz_1e21_V_per_m2": 0.72, "asymmetry": 0.66, "isotope": "87Sr", "quadrupole_coupling_size_MHz": 5.3, "highest_NQR_line_MHz": 0.852}, "I1": {"Vzz_1e21_V_per_m2": 0.94, "asymmetry": 0.1, "Vzz_axis": "at 50° to its shortest bond (to Sr)", "isotope": "127I", "quadrupole_coupling_size_MHz": 15.6, "highest_NQR_line_MHz": 4.68}, "I2": {"Vzz_1e21_V_per_m2": 19.6, "asymmetry": 0.18, "Vzz_axis": "along c (towards a neighbouring Ag)", "isotope": "127I", "quadrupole_coupling_size_MHz": 326, "highest_NQR_line_MHz": 97.3}, "I3": {"Vzz_1e21_V_per_m2": 19.9, "asymmetry": 0.24, "Vzz_axis": "towards a neighbouring Ag", "isotope": "127I", "quadrupole_coupling_size_MHz": 331, "highest_NQR_line_MHz": 98.3}}}, "ground_state": {"method": "r²SCAN+rVV10", "program": "dft", "energy_above_hull_meV_per_atom": 32, "magnetic_order": "none"}, "notes_on_the_results": {"notes": ["By Löwdin's projections, I1's p orbital along the axis of Vzz holds 1.80 electrons, and the two across it 1.79 each on average; I2's p orbital along the axis of Vzz holds 1.74 electrons, and the two across it 1.83 each on average; I3's p orbital along the axis of Vzz holds 1.74 electrons, and the two across it 1.83 each on average. These counts move charge from anions to cations, so they compare only between sites with like neighbours, and to about 0.03 electron. In our tests an imbalance of under 0.2 electron followed the gradient poorly.", "Where the asymmetry is near 1, Vzz's sign and axis say little.", "The remaining notes are on the crystal's structure and ground state.", "The crystal's strongest bonds, judged by their lengths, formed layers before its relaxation, and now form a three-dimensional network."]}, "run_times": {"this_property": ["r²SCAN+rVV10 single point with electric field gradients (13 atoms, 80 k-points): 20 s on 16 vCPUs (Intel Xeon).", "r²SCAN+rVV10 single point (13 atoms, 80 k-points): 23 s on 16 vCPUs (Intel Xeon).", "Together these used 11 vCPU-minutes."]}}